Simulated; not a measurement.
{"formula": "Ru3Rh13", "space_group": "Amm2", "property": "plasma frequency and Fermi velocity", "method": {"name": "r²SCAN", "program": "The DFT code and BoltzTraP2 26.3.1", "known_error": "In our tests on 28 metals, its plasma frequencies missed the measured ones by 13% in the median and were mostly too high, most of all in the magnets Fe and FeSn, at 1.7 and 2.6 times the measured."}, "notes": ["BoltzTraP2 interpolated the bands from 8098 irreducible k-points. The sums over the Fermi surface are at 300 K, without spin–orbit coupling. The plasma frequency is Drude's, unscreened. All electrons are taken to have one mean free path λ, which isn't calculated. Correlations that make electrons heavier are left out."], "values": {"plasma_frequency_eV": 7.13, "rms_fermi_velocity_1e5_m_per_s": 4.85, "resistivity_times_mean_free_path_1e-16_ohm_m2": 5.07, "lowest_plasma_frequency_eV": 6.66, "highest_plasma_frequency_eV": 7.43, "resistivity_times_mean_free_path_along_best_axis_1e-16_ohm_m2": 4.75, "resistivity_times_mean_free_path_along_worst_axis_1e-16_ohm_m2": 5.65}, "structure": {"cell": {"a": 7.583, "b": 7.603, "c": 7.588}, "sites": [["Ru", "2a", 0, 0, 0], ["Ru", "4c", 0.2486, 0, 0.2442], ["Rh", "2a", 0, 0, 0.4933], ["Rh", "2b", 0.5, 0, 0.4949], ["Rh", "2b", 0.5, 0, 0.9984], ["Rh", "4c", 0.2488, 0, 0.7469], ["Rh", "4d", 0, 0.2481, 0.2463], ["Rh", "4e", 0.5, 0.2476, 0.246], ["Rh", "8f", 0.2489, 0.2492, 0.996]], "relaxed_in": "r²SCAN", "starting_structure": "a calculated one from the Alexandria database"}, "ground_state": {"method": "r²SCAN", "program": "dft", "energy_above_hull_meV_per_atom": 19, "magnetic_order": "none"}, "notes_on_the_results": {"notes": ["The plasma frequency is 7.43 eV along c, 7.27 along b and 6.66 along a, with a root mean square of 7.13. On their own k-mesh, these sums have 1.13 states per eV and atom at the Fermi level.", "The resistivity times λ is 4.75 × 10⁻¹⁶ Ω m² along c, 4.90 along b and 5.65 along a, with a harmonic mean of 5.07."]}, "run_times": {"this_property": ["r²SCAN single point with band energies, 28 runs (16 atoms, 216 k-points): from 34 s (bands at 320 k-points) to 3.5 min (bands at 622 k-points) on 16 vCPUs, summing to 58 min.", "BoltzTraP2, band interpolation and Boltzmann transport, 5 runs (16 atoms, 20 bands): from 7 s (75 irreducible k-points) to 48 s (2,763 irreducible k-points) on 4 vCPUs, summing to 83 s.", "BoltzTraP2, band interpolation and Boltzmann transport (16 atoms, 20 bands, 8,098 irreducible k-points): 4.0 min on 32 vCPUs (Intel Xeon).", "Together these used 18 vCPU-hours."]}}